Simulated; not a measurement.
{"formula": "ZrNi4Zn8", "space_group": "I4/mmm", "property": "electric field gradients and quadrupole couplings", "method": {"name": "r²SCAN", "program": "our DFT code", "known_error": "In our tests on 74 crystals, 83 quadrupole couplings of various elements lay typically 10% from the measured ones, and within 25% four times in five, though small ones can be far off."}, "notes": ["The gradients are for atoms at rest. Vzz is the tensor's principal value of largest size. A coupling is the size of eQVzz/h, for the isotope's tabulated quadrupole moment Q (Stone, IAEA, INDC(NDS)-0833, 2021). A site's number counts its element's sites in the structure's order.", "The gradient at Ni is less sure than the known error says. In our repeats of gradients over 0.3 × 10²¹ V/m² that passed our other checks, our DFT code's and VASP's sizes differed by over a quarter at 17 of 48 sites of Ni and 12 of 44 of Ir, against 4% of all others."], "caution": "Some of these results are doubtful; see the notes after them.", "structure": {"cell": {"a": 8.354, "c": 4.95}, "sites": [["Zr", "2a", 0, 0, 0], ["Ni", "8f", 0.25, 0.25, 0.25], ["Zn", "8i", 0.3405, 0, 0], ["Zn", "8j", 0.2818, 0.5, 0]], "relaxed_in": "r²SCAN", "starting_structure": "a calculated one from the Alexandria database"}, "values": {"sites": {"Zr": {"Vzz_1e21_V_per_m2": 6.37, "asymmetry": 0.0, "isotope": "91Zr", "quadrupole_coupling_size_MHz": 27.1, "highest_NQR_line_MHz": 8.14}, "Ni": {"Vzz_1e21_V_per_m2": -1.87, "asymmetry": 0.63, "isotope": "61Ni", "quadrupole_coupling_size_MHz": 7.31, "highest_NQR_line_MHz": 3.89}, "Zn1": {"Vzz_1e21_V_per_m2": -4.78, "asymmetry": 0.07, "Vzz_axis": "at right angles to c", "isotope": "67Zn", "quadrupole_coupling_size_MHz": 14.1, "highest_NQR_line_MHz": 4.22}, "Zn2": {"Vzz_1e21_V_per_m2": -5.74, "asymmetry": 0.89, "Vzz_axis": "at right angles to c", "isotope": "67Zn", "quadrupole_coupling_size_MHz": 16.9, "highest_NQR_line_MHz": 4.56}}}, "ground_state": {"method": "r²SCAN", "program": "our DFT code", "energy_above_hull_meV_per_atom": 10, "magnetic_order": "none"}, "notes_on_the_results": {"notes": ["At Zr and Ni, a coarser mesh of k-points may change the gradient by up to a quarter, or by 0.04 × 10²¹ V/m² where it is small.", "Where the asymmetry is near 1, Vzz's sign and axis say little."]}, "run_times": {"this_property": ["Our DFT code, r²SCAN single point with electric field gradients (13 atoms, 1,215 k-points): 16 s on 16 vCPUs (AMD EPYC).", "Our DFT code, r²SCAN single point with electric field gradients (13 atoms, 500 k-points): 29 s on 4 vCPUs (AMD EPYC).", "Together these used 6.2 vCPU-minutes."]}}